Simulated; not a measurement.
{"formula": "Y5Rh2Zn", "space_group": "I4/mcm", "property": "Bader charges", "method": {"name": "r²SCAN, with Bader's analysis of the density", "program": "our DFT code", "known_error": "In our tests on over 100 crystals, our DFT code's and VASP's mean charges of an element differed by 0.01 e in the median, and by about 0.3 e at most, in perchlorates, where our DFT code's match a calculation with all the electrons."}, "notes": ["A Bader charge is not an oxidation state: in a salt it's usually smaller, and in an alloy it also counts how the atoms share the space.", "Our own script averages the atoms' charges, and gives any maximum of the density on a bond between two like atoms of a non-metal or metalloid to those atoms."], "caution": "Some of these results are doubtful; see the notes after them.", "values": {"mean_charges_e": null}, "structure": {"cell": {"a": 7.669, "c": 13.351}, "sites": [["Y", "4c", 0, 0, 0], ["Y", "16l", 0.1615, 0.6615, 0.139], ["Rh", "8h", 0.3614, 0.8614, 0], ["Zn", "4a", 0, 0, 0.25]], "relaxed_in": "r²SCAN", "starting_structure": "a calculated one from the Alexandria database"}, "ground_state": {"method": "r²SCAN", "program": "our DFT code", "energy_above_hull_meV_per_atom": 24, "magnetic_order": "ferromagnetic", "kind_of_order_is_decided_in_this_method": false}, "notes_on_the_results": {"notes": ["A run for this analysis departs from the ground state's: a moment differs by 0.34 μB. So one of the two isn't converged, or they are in different states. For that reason its figures, which follow, don't count as the crystal's values.", "Bader charges, in e, as each element's mean: Y +1.36, Rh −2.35 and Zn −2.07.", "The density has maxima away from the nuclei, whose 0.02 electrons per formula unit belong to no atom.", "The atoms' regions have mean volumes, in Å³, of: Y 19.2, Rh 31.8 and Zn 36.6.", "The remaining notes are on the crystal's structure and ground state.", "The magnetic order is undecided, since a rougher run with opposed spins, which are slight within the atomic spheres, ended near or below parallel spins and wasn't followed up. DFT often gives a metal weak moments that the real one lacks, so this one's may not be real."]}, "run_times": {"this_property": ["Our DFT code, r²SCAN single point with Bader charges (16 atoms, 245 k-points, spin-polarised): 51 s on 16 vCPUs (AMD EPYC)."]}}